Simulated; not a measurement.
{"formula": "PbCl3F4", "space_group": "P-1", "property": "relaxed structure and formation energy", "method": {"name": "r²SCAN+rVV10", "program": "dft", "known_error": "On layered crystals in our tests, it missed measured formation enthalpies by 0.08 eV per atom and volumes by 1.9% on average; but in 131 F-rich crystals, r²SCAN+rVV10, mostly without a U, made every volume smaller than the measured one, by 6% on average. Its competing phases and elements may have used any of our builds. Put on one zero, their energies agreed within 0.13 meV per atom in nine of ten, but about one magnetic run in fifty ended in another state."}, "notes": ["The values with spin–orbit coupling rest on a further run, with no atom moved. All the others leave it out. In our tests on four compounds of Pb, formation energies lay 0.12 eV per atom below measured enthalpies on average without the coupling, and 0.03 below with it.", "The hull is built from a list of measured and predicted phases of these elements, in the same method. Most of those were relaxed by a learned potential and then loosely by DFT, which in a few left the potential's cell as it was.", "Without spin–orbit coupling, which lowers free atoms of Tl, Pb, Bi and Po, the cohesive energy is too high.", "A label such as Cl1 counts that element's sites, in the structure's order.", "The formation energy is relative to fcc Pb, Cl₂ molecules and F₂ molecules."], "caution": "Some of these results are doubtful; see the notes after them.", "structure": {"cell": {"a": 4.182, "b": 6.729, "c": 12.124, "alpha": 69.48, "beta": 85.26, "gamma": 87.43}, "sites": [["Pb", "2i", 0.0362, 0.2889, 0.4432], ["Cl", "2i", 0.6299, 0.1986, 0.8727], ["Cl", "2i", 0.4471, 1.0314, 0.7854], ["Cl", "2i", 0.8858, 0.3632, 0.0435], ["F", "2i", -0.0285, 0.3547, 0.601], ["F", "2i", -0.2119, 0.0013, 0.4352], ["F", "2i", 0.1124, 0.3352, 0.2728], ["F", "2i", 0.464, 0.6313, 0.5645]], "relaxed_in": "r²SCAN+rVV10", "before_relaxation": {"source": "a calculated one from the Alexandria database", "space_group": "P-1", "cell": {"a": 4.408, "b": 9.152, "c": 10.967, "alpha": 73.48, "beta": 80.33, "gamma": 86.22}, "sites": [["Pb", "2i", 0.0576, 0.4822, 0.3359], ["Cl", "2i", 0.2793, 0.1014, 0.8523], ["Cl", "2i", 0.3375, 0.9311, 0.5566], ["Cl", "2i", 0.4793, 0.0889, 0.1491], ["F", "2i", 0.0026, 0.353, 0.5451], ["F", "2i", 0.0933, 0.2813, 0.2832], ["F", "2i", 0.0941, 0.6516, 0.1641], ["F", "2i", 0.4495, 0.5155, 0.6495]]}}, "values": {"formation_energy_eV_per_atom": -1.341, "energy_above_hull_meV_per_atom": 52, "cohesive_energy_eV_per_atom": 2.66, "band_gap_eV": 0.0, "states_at_fermi_level_per_eV_per_atom": null, "unenhanced_sommerfeld_coefficient_mJ_per_K2_per_mol_of_atoms": null, "density_g_per_cm3": 4.06, "volume_Å3_per_atom": 19.9, "magnetic_order": "none", "formation_energy_with_spin_orbit_eV_per_atom": -1.305, "band_gap_with_spin_orbit_eV": 0.0, "states_at_fermi_level_with_spin_orbit_per_eV_per_atom": null, "dimensions_of_bonding": 2, "is_polar": false, "nearest_neighbours_Å": {"Pb–F": 1.98, "Cl–Cl": 2.0}, "neighbours": {"Pb": "7 F at 1.98 to 2.27 Å", "Cl1, Cl2 and Cl3": "1 Cl at 2.00 to 2.01 Å", "F1 and F2": "2 Pb at 2.10 to 2.27 Å (109 to 112° apart)", "F3": "1 Pb at 1.98 Å", "F4": "2 Pb at 2.14 and 2.17 Å (152° apart)"}, "shortest_distances_of_other_pairs_Å": {"Pb–Pb": 3.56}, "lowest_mixture_of_other_formulas": [{"formula": "PbF4", "space_group": "I4_1/amd", "share_of_atoms": 0.625, "formation_energy_eV_per_atom": -2.106, "structure_is_from": "OQMD"}, {"formula": "Cl2", "space_group": "Cmce", "share_of_atoms": 0.375, "formation_energy_eV_per_atom": -0.207, "structure_is_from": "the Materials Project"}], "energy_above_that_mixture_meV_per_atom": 52}, "notes_on_the_results": {"notes": ["DFT reaches this structure both by itself and after a learned potential has taken the relaxation's first steps. No distortion of lower symmetry was looked for, except any that an order of spins or orbitals brings, so the crystal may be unstable against one.", "The crystal's relaxation moved far from the starting structure.", "Through its 7 F, Pb shares edges with 2 Pb, and corners with 2 Pb. That count leaves out Cl.", "The strongest bonds, judged by their lengths, form layers and separate Cl₂ groups, and the shortest contact between those is Cl–F at 2.95 Å.", "The PbF₄ in the mixture lies 33 meV per atom below a measured form, which is in space group I4/mmm (COD 1528583).", "No moments survive from a start with parallel spins.", "It has no gap, as the valence and conduction bands overlap, by at least 0.12 eV.", "With spin–orbit coupling it has no gap, as the valence and conduction bands overlap by at least 0.12 eV. Without it there is none, as they overlap by at least 0.12 eV. The two overlaps come from different k-points, so a change in them needn't all be the coupling's.", "Its bands, in r²SCAN+rVV10, touch or overlap only slightly, and that functional can close a real gap.", "No value is given for the states at the Fermi level or the Sommerfeld coefficient, since the states vary too steeply with energy there for an average to describe them."]}, "run_times": {"relaxation_and_ground_state": ["The learned potential PET-MAD, first guess at the structure, which DFT may not use (16 atoms): 10 s on 4 vCPUs (AMD EPYC).", "r²SCAN+rVV10 single point, 4 runs (16 atoms): from 7 s (64 k-points, light settings) to 19 s (64 k-points, spin-polarised, light settings) on 16 vCPUs (Intel Xeon), summing to 58 s.", "r²SCAN+rVV10 relaxation, 7 runs (16 atoms): from 11 s (48 k-points, 2 steps) to 2.1 min (36 k-points, spin-polarised, 30 steps) on 16 vCPUs (Intel Xeon), summing to 7.8 min.", "r²SCAN+rVV10 single point with band energies, 2 runs (16 atoms, 144 k-points): 15 s (bands at 44 k-points) and 28 s (bands at 409 k-points) on 16 vCPUs (Intel Xeon).", "r²SCAN+rVV10 single point with density of states (16 atoms, 64 k-points, 512-point k-mesh for the density of states): 19 s on 16 vCPUs (Intel Xeon).", "r²SCAN+rVV10+SOC single point with density of states (16 atoms, 64 k-points, 512-point k-mesh for the density of states): 82 s on 16 vCPUs (Intel Xeon).", "r²SCAN+rVV10+SOC single point with band energies (16 atoms, 64 k-points, bands at 13 k-points): 22 s on 16 vCPUs (Intel Xeon).", "Together these used 3.1 vCPU-hours."]}}